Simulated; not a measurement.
{"formula": "NaLuP2S6", "space_group": "P-1", "property": "electronic permittivity and Born charges", "method": {"name": "HSE06 perturbation theory, with the ions held, on the structure from r²SCAN", "program": "dft", "known_error": "In our tests of HSE06 on 19 crystals without moments, the electronic permittivity was typically 2% from the measured one, and at worst 35% too low."}, "notes": ["The indices and the reflectance, at normal incidence, hold well below the gap and above the vibrations, and the polarisability is by Clausius and Mossotti's relation. A single permittivity is a mean over directions, and the single index and the reflectance follow from the mean electronic permittivity. The principal indices are listed lowest first, and the birefringence is their spread.", "Tensors have x along a and y in the plane of a and b, and a Born tensor is that of the atom at its site's listed position, with a row for each direction of the field. An element's sites are numbered in the structure's order.", "The structure's stability wasn't tested in HSE06.", "The remaining notes are on the crystal's structure and ground state.", "The gap in r²SCAN is typically 20 to 30% too narrow, by our tests."], "values": {"electronic_permittivity": 4.75, "refractive_index": 2.18, "principal_refractive_indices": [2.103, 2.126, 2.301], "birefringence": 0.198, "reflectance_below_the_gap": 0.137, "electronic_polarisability_Å3_per_formula_unit": 29.5, "electronic_permittivity_tensor": [[4.47, 0, -0.08], [0, 4.73, -0.37], [-0.08, -0.37, 5.04]], "born_charges_e": [{"site": "Na", "mean": 1.33, "tensor": [[1.49, -0.16, -0.05], [-0.09, 1.33, 0.07], [0.04, 0.18, 1.18]]}, {"site": "Lu", "mean": 3.36, "tensor": [[2.92, -0.22, -0.31], [0.22, 3.33, -0.27], [0.15, -0.76, 3.83]]}, {"site": "P1", "mean": 2.1, "tensor": [[2.08, 0.08, 0], [-0.07, 1.72, -0.4], [-0.33, -0.47, 2.5]]}, {"site": "P2", "mean": 2.06, "tensor": [[1.48, -0.09, -0.22], [-0.35, 2.48, -1.09], [-0.22, -0.62, 2.21]]}, {"site": "S1", "mean": -1.55, "tensor": [[-1.81, 0.23, -0.48], [0.29, -0.82, 0.06], [-0.48, 0.08, -2.02]]}, {"site": "S2", "mean": -1.43, "tensor": [[-1.37, -0.03, 0.18], [-0.14, -1.44, 0.56], [0.1, 0.33, -1.47]]}, {"site": "S3", "mean": -1.48, "tensor": [[-1.35, -0.15, 0.55], [-0.07, -1.58, 0.62], [0.5, 0.6, -1.51]]}, {"site": "S4", "mean": -1.43, "tensor": [[-1.59, 0.14, 0.34], [0.11, -1.12, 0.06], [0.31, 0.17, -1.58]]}, {"site": "S5", "mean": -1.54, "tensor": [[-1.01, 0.35, 0.12], [0.36, -2.15, -0.22], [0.11, -0.22, -1.48]]}, {"site": "S6", "mean": -1.43, "tensor": [[-0.86, -0.16, -0.14], [-0.26, -1.76, 0.62], [-0.18, 0.72, -1.66]]}]}, "structure": {"cell": {"a": 6.841, "b": 7.044, "c": 9.27, "alpha": 86.76, "beta": 87.65, "gamma": 88.15}, "sites": [["Na", "2i", 0.0305, 0.1067, 0.2282], ["Lu", "2i", 0.4643, 0.6164, 0.2386], ["P", "2i", 0.1536, 0.5358, 0.5217], ["P", "2i", 0.4335, 0.8924, 0.9354], ["S", "2i", 0.1635, 0.526, 0.7405], ["S", "2i", 0.1996, 0.7968, 0.0564], ["S", "2i", 0.2049, 0.7918, 0.4233], ["S", "2i", 0.33, 0.3339, 0.4325], ["S", "2i", 0.355, 0.3197, 0.0582], ["S", "2i", 0.3758, 0.0248, 0.7438]], "relaxed_in": "r²SCAN", "starting_structure": "a measured one from the Crystallography Open Database"}, "ground_state": {"method": "r²SCAN", "program": "dft", "energy_above_hull_meV_per_atom": 0, "magnetic_order": "none"}, "run_times": {"this_property": ["HSE06 single point (20 atoms, 12 k-points): 20 s on 16 vCPUs (AMD EPYC).", "HSE06 DFPT permittivity and Born charges with their ground state (20 atoms, 12 k-points, further k-points of its own for the field's response): 5.0 min on 32 vCPUs (Intel Xeon).", "Together these used 2.8 vCPU-hours."]}}